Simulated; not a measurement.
{"formula": "ScZrRhAu", "space_group": "P4mm", "property": "Mössbauer parameters", "of": {"nucleus": "197Au"}, "method": {"name": "r²SCAN", "program": "dft", "known_error": "Those of linear gold(I) were 11 to 38% too small, and those of square-planar gold(III) up to 1.9 mm/s off, most of all where the measured one is near zero. These runs use the DFT code's usual PAW data, as the ground state did."}, "notes": ["The hyperfine field rests on the calculated magnetic order, leaves out its orbital and dipolar parts, which can be as large, and isn't given as a value. It has hardly been tested at this nucleus, and may be several times off.", "Spin–orbit coupling is left out, which can move the gradients at and beside Au. In our tests it moved some heavy elements' by next to nothing, and Bi's in Bi₂Se₃ by over half.", "The gradients are those of the magnetic state, whose order, uneven filling of the orbitals or slight distortion can give a site a gradient or an asymmetry that the structure's symmetry forbids.", "The line was fitted to shifts from −1.47 to +2.45 mm/s, so one outside that range may be further off."], "caution": "The crystal's structure or ground state is in some doubt; see the notes after the results.", "values": {"sites": {"Au": {"isomer_shift_mm_per_s": null, "quadrupole_splitting_mm_per_s": -0.98, "Vzz_1e21_V_per_m2": -9.22, "asymmetry": 0, "Vzz_axis": "along c", "contact_hyperfine_field_T": null}}}, "structure": {"cell": {"a": 3.171, "c": 7.278}, "sites": [["Sc", "1a", 0, 0, 0], ["Zr", "1a", 0, 0, 0.4667], ["Rh", "1b", 0.5, 0.5, 0.2249], ["Au", "1b", 0.5, 0.5, 0.7458]], "relaxed_in": "r²SCAN", "starting_structure": "a calculated one from the Alexandria database"}, "ground_state": {"method": "r²SCAN", "program": "dft", "energy_above_hull_meV_per_atom": 82, "magnetic_order": "antiferromagnetic", "kind_of_order_is_decided_in_this_method": false}, "notes_on_the_results": {"notes": ["The parameters are for atoms at rest. Velocities are for the γ ray of 77.3 keV. The splitting has the sign of eQVzz, for the ground level's tabulated quadrupole moment Q of +547 mb (Stone, IAEA, INDC(NDS)-0833, 2021).", "At Au the isomer shift comes out as +5.39 mm/s.", "At Au the calculation gives a contact hyperfine field of size 10.3 T.", "By Löwdin's projections in the DFT code, Au's d orbitals hold 9.59 electrons, and dxy + dx²−y² − (dxz + dyz)/2 − dz² is +0.02, with z along the axis of Vzz. These counts move charge from anions to cations, so they compare only between sites with like neighbours, and to about 0.03 electron. A positive imbalance makes Vzz more positive, but uneven p orbitals, which aren't counted, often outweigh it.", "The isomer shift is against a source in Pt, from the density at the nucleus by a straight line that is fitted to the measured shifts of 12 sites. It misses those by nearly a fifth of their range, so the shift isn't given as a value.", "The remaining notes are on the crystal's structure and ground state.", "The magnetic order is undecided, since the lowest states are too close to rank with confidence. DFT often gives a metal weak moments that the real one lacks, so this one's may not be real."]}, "run_times": {"this_property": ["r²SCAN single point with electric field gradients (8 atoms, 2,592 k-points, spin-polarised): 46 s on 16 vCPUs (Intel Xeon).", "r²SCAN single point with electric field gradients on a coarser k-mesh as a check (8 atoms, 1,176 k-points, spin-polarised): 3.5 min on 4 vCPUs (Intel Xeon).", "r²SCAN single point (8 atoms, 1,728 k-points, spin-polarised): 80 s on 16 vCPUs (Intel Xeon).", "Together these used 48 vCPU-minutes."]}}